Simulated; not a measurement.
{"formula": "Ti3Cu2Au", "space_group": "P4mm", "property": "Mössbauer parameters", "of": {"nucleus": "197Au"}, "method": {"name": "r²SCAN", "program": "dft", "known_error": "Those of linear gold(I) were 11 to 38% too small, and those of square-planar gold(III) up to 1.9 mm/s off, most of all where the measured one is near zero. These runs use the DFT code's usual PAW data, as the ground state did."}, "notes": ["The hyperfine field rests on the calculated magnetic order, leaves out its orbital and dipolar parts, which can be as large, and isn't given as a value. It has hardly been tested at this nucleus, and may be several times off.", "Spin–orbit coupling is left out, which can move the gradients at and beside Au. In our tests it moved some heavy elements' by next to nothing, and Bi's in Bi₂Se₃ by over half.", "The gradients are those of the magnetic state, whose order, uneven filling of the orbitals or slight distortion can give a site a gradient or an asymmetry that the structure's symmetry forbids.", "The line was fitted to shifts from −1.47 to +2.45 mm/s, so one outside that range may be further off.", "The remaining notes are on the crystal's structure and ground state.", "r²SCAN can give a metal moments that are too large, or that the real one lacks, and can choose the wrong order."], "caution": "The crystal's structure or ground state is in some doubt; see the notes after the results.", "structure": {"cell": {"a": 3.166, "c": 9.082}, "sites": [["Ti", "1a", 0, 0, 0], ["Ti", "1a", 0, 0, 0.3305], ["Ti", "1b", 0.5, 0.5, 0.5164], ["Cu", "1a", 0, 0, 0.6672], ["Cu", "1b", 0.5, 0.5, 0.1688], ["Au", "1b", 0.5, 0.5, 0.8313]], "relaxed_in": "r²SCAN", "starting_structure": "a calculated one from the Open Quantum Materials Database"}, "values": {"sites": {"Au": {"isomer_shift_mm_per_s": null, "quadrupole_splitting_mm_per_s": -1.02, "Vzz_1e21_V_per_m2": -9.64, "asymmetry": 0, "Vzz_axis": "along c (towards a neighbouring Ti)", "contact_hyperfine_field_T": null}}}, "ground_state": {"method": "r²SCAN", "program": "dft", "energy_above_hull_meV_per_atom": 80, "magnetic_order": "antiferromagnetic", "kind_of_order_is_decided_in_this_method": false}, "notes_on_the_results": {"notes": ["The parameters are for atoms at rest. Velocities are for the γ ray of 77.3 keV. The splitting has the sign of eQVzz, for the ground level's tabulated quadrupole moment Q of +547 mb (Stone, IAEA, INDC(NDS)-0833, 2021).", "At Au the isomer shift comes out as +5.08 mm/s.", "At Au the calculation gives a contact hyperfine field of size 29.8 T.", "By Löwdin's projections in the DFT code, Au's d orbitals hold 9.59 electrons, and dxy + dx²−y² − (dxz + dyz)/2 − dz² is +0.04, with z along the axis of Vzz. These counts move charge from anions to cations, so they compare only between sites with like neighbours, and to about 0.03 electron. A positive imbalance makes Vzz more positive, but uneven p orbitals, which aren't counted, often outweigh it.", "The isomer shift is against a source in Pt, from the density at the nucleus by a straight line that is fitted to the measured shifts of 12 sites. It misses those by nearly a fifth of their range, so the shift isn't given as a value.", "The remaining notes are on the crystal's structure and ground state.", "The magnetic order is undecided, since the lowest states are too close to rank with confidence."]}, "run_times": {"this_property": ["r²SCAN single point with electric field gradients (12 atoms, 1,024 k-points, spin-polarised): 2.1 min on 16 vCPUs (Intel Xeon).", "r²SCAN single point with electric field gradients on a coarser k-mesh as a check (12 atoms, 484 k-points, spin-polarised): 83 s on 4 vCPUs (Intel Xeon).", "r²SCAN single point (12 atoms, 484 k-points, spin-polarised): 88 s on 16 vCPUs (AMD EPYC).", "Together these used 63 vCPU-minutes."]}}